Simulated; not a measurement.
{"material": "amorphous SiO₂/largely crystalline HfO₂ with an oxide layer of 75% Rb and 25% Ge", "family": "dipole layers between amorphous silica and largely crystalline hafnia", "design": {"dopant": "Rb", "codopant": "Ge", "share": 25}, "added_cations_1e14_per_cm2": {"Ge": 1.81, "Rb": 5.44}, "method": "Learned potentials made this structure. NEP89 quenched the two films, and PET-MAD relaxed them, and then, with every mass set to 25 u, melted the middle of the stack at 5000 K, held it at 3200 K for 4.5 ps, cooled it to 1400 K in 9 ps and then to 100 K, and relaxed it. r²SCAN at 500 eV (PAW, Γ point, dipole correction) then relaxed it for up to 12 steps, towards 0.12 eV/Å. Atoms tagged 0 stayed where the potentials put them, and those tagged 2 moved as one body. The undoped stacks' and crystalline oxides' values were calculated beforehand in the DFT code, with the same PAW files. A threshold shift is the vacuum step of a blank, which is the same stack with a layer of HfO₂, less this stack's.", "check_against_measurements": "This method missed its check: for six elements, differences between mean shifts were 0.32 V off, where 0.25 was allowed and predicting no change gives 0.44. That supports a large change's direction, and not its size. The other quantities are unchecked. No measured shift was compared for Ge. No measured shift was compared for Rb.", "limits": "There is no silicon channel, gate metal or fixed charge, and the layer was put at the interface by hand. The potentials have no explicit long-range electrostatics. PET-MAD's energies favour large dipoles more than r²SCAN's do, so it probably exaggerates differences between layers. The slab's free faces can set its gap. The melt's height is fixed by an assumed volume for each oxide, which the added thickness mostly repeats.", "note": "This is one small glass. Its step scatters from glass to glass by 0.6 to 1.2 V, depending on the layer, so only the mean of many is a prediction. A state's shares are as the DFT code divides it among the atoms, and another division would give other shares.", "zero_of_the_shifts": "The blank only adds HfO₂ to HfO₂, which should shift nothing, yet its vacuum step lies 0.26 ± 0.05 V from that of the stack with no layer, for an unknown cause. So the zero of these shifts is unsure by about that much, and those from the blank were mostly more negative than the measured ones.", "threshold_shift_of_all_cells_V": {"mean": -1.638, "standard_error": 0.102, "cells": 123, "mean_from_the_stack_with_no_layer": -1.373}, "r2SCAN": {"vacuum_step_hafnia_less_silica_eV": -0.645, "slab_gap_eV": 3.311, "highest_filled_state_shares": {"Si": 0.0, "O": 0.96, "Hf": 0.04, "Ge": 0.0, "Rb": 0.0}, "lowest_empty_state_shares": {"Si": 0.09, "O": 0.57, "Hf": 0.02, "Ge": 0.2, "Rb": 0.12}, "threshold_shift_V": -1.376, "largest_force_left_eV_per_angstrom": 0.235, "dopants": {"Ge": {"effective_coordination_number": 3.96, "oxygen_bond_angstrom": 1.776, "share_of_its_oxygens_on_Si": 0.43, "share_of_its_oxygens_on_Hf": 0.43}, "Rb": {"effective_coordination_number": 4.58, "oxygen_bond_angstrom": 2.894, "share_of_its_oxygens_on_Si": 0.59, "share_of_its_oxygens_on_Hf": 0.5}}, "Si_O_Si_bridges": 44, "oxygens_on_one_Si": 9, "O_O_bonds": 0}, "structure_from_the_learned_potentials": {"cell_angstrom": [10.5, 10.5, 29.0], "elements": "Si O O Si O O Si O O O O O O O O O O O Si Si O Si O O O O Si Si O O Si O O Si Si O Si O Si Si O O O O Si Si O O O O O O O Si Si O O O Si Si Si O O Si O O O Si O O O Si O Hf Hf O Hf O O O Hf O O Hf O O O O O O Hf Hf Hf O O O O Hf O Hf Hf O O Hf Hf O O Hf O Hf Hf O Hf O Hf O Hf O O O O O Hf O O Hf O O O Hf O O O O O O O O O O O Hf O Hf Ge Rb Ge O O O Rb O Rb O Rb O O Rb Rb", "tags": "110110010111001001101111011001000100010100000111100100100011011010001010111222122112212221121211222211121221122221121111221122121121211221221112111111111111111", "positions_angstrom": [[3.75, 9.941, 11.376], [3.49, 6.658, 9.676], [6.627, 9.704, 5.26], [8.977, 1.862, 11.937], [9.214, 6.174, 11.388], [6.718, 4.893, 7.454], [4.509, 2.993, 8.167], [5.861, 2.961, 9.078], [7.6, 8.615, 7.552], [2.586, 0.479, 11.932], [7.08, 2.361, 15.716], [7.224, 7.34, 10.09], [5.556, 5.339, 5.117], [1.045, 4.351, 5.778], [4.082, 9.953, 9.792], [8.348, 3.036, 8.117], [1.243, 9.675, 5.391], [7.561, 4.725, 9.963], [2.671, 6.945, 11.068], [0.204, 8.68, 6.168], [2.934, 2.144, 18.182], [6.266, 0.88, 12.906], [7.941, 10.166, 16.985], [0.892, 9.978, 10.3], [4.457, 6.346, 7.236], [7.716, 0.843, 12.135], [3.135, 9.267, 16.259], [7.862, 9.688, 6.337], [9.864, 2.401, 6.08], [1.273, 2.184, 10.51], [4.021, 10.445, 8.277], [7.293, 3.114, 5.669], [2.915, 6.08, 5.144], [0.061, 2.71, 9.459], [3.371, 5.82, 8.299], [4.822, 3.277, 6.588], [7.117, 3.914, 8.698], [9.206, 2.421, 10.474], [1.555, 5.878, 6.033], [7.656, 5.987, 10.937], [3.652, 4.265, 8.717], [3.831, 10.454, 5.156], [1.917, 5.953, 7.614], [3.85, 1.557, 8.366], [6.113, 4.17, 6.115], [1.119, 0.764, 11.26], [9.416, 6.791, 8.882], [0.051, 4.461, 9.895], [5.096, 0.046, 12.096], [1.891, 1.73, 6.009], [5.171, 9.845, 7.295], [10.371, 1.023, 12.356], [8.015, 0.734, 6.826], [0.844, 2.901, 6.514], [10.284, 6.024, 10.08], [9.223, 9.119, 5.659], [2.683, 10.059, 7.441], [0.941, 3.118, 8.127], [10.372, 10.005, 8.991], [8.279, 8.015, 8.955], [2.395, 0.167, 5.954], [3.25, 8.419, 11.658], [6.347, 0.203, 14.349], [8.362, 2.306, 6.646], [10.251, 1.068, 8.673], [4.749, 7.971, 5.238], [0.517, 7.113, 5.776], [4.431, 6.442, 5.622], [8.996, 9.325, 9.591], [0.293, 8.938, 7.775], [2.899, 5.915, 12.245], [5.069, 9.499, 5.696], [2.073, 9.64, 15.166], [6.588, 2.05, 19.759], [9.202, 0.432, 18.538], [3.743, 9.102, 22.064], [4.861, 7.353, 22.352], [6.226, 0.35, 23.825], [5.105, 7.321, 20.267], [3.742, 5.607, 22.064], [4.858, 0.352, 22.35], [2.684, 5.603, 18.042], [8.652, 3.155, 12.958], [7.524, 9.096, 23.453], [3.743, 2.104, 22.062], [2.403, 7.455, 19.686], [8.994, 5.599, 22.064], [6.27, 2.096, 21.866], [8.668, 0.346, 23.875], [5.135, 3.711, 20.032], [6.366, 0.63, 16.372], [2.276, 9.1, 23.457], [1.172, 5.69, 19.634], [3.419, 3.854, 23.876], [7.656, 0.139, 19.836], [2.359, 3.93, 19.904], [8.668, 3.845, 23.874], [4.858, 3.855, 22.35], [8.673, 7.348, 23.881], [7.521, 2.096, 23.451], [3.925, 0.348, 18.601], [4.297, 10.5, 16.382], [7.684, 3.973, 19.972], [2.273, 2.102, 23.452], [3.908, 7.324, 18.342], [0.977, 3.853, 23.826], [8.995, 9.096, 22.064], [1.102, 9.072, 19.682], [5.558, 1.568, 18.053], [10.112, 7.348, 22.356], [10.108, 3.848, 22.351], [1.024, 9.091, 21.873], [7.524, 5.597, 23.453], [2.364, 0.314, 19.928], [6.514, 8.943, 19.842], [3.425, 7.355, 23.883], [1.375, 2.138, 19.748], [10.468, 7.367, 20.237], [8.019, 2.116, 18.301], [5.125, 0.424, 20.267], [6.272, 9.094, 21.869], [6.231, 7.348, 23.826], [3.859, 4.019, 18.424], [10.402, 5.321, 18.121], [6.227, 3.851, 23.824], [2.273, 5.603, 23.456], [6.791, 4.791, 14.694], [1.02, 2.096, 21.868], [5.213, 5.738, 18.28], [9.197, 3.784, 18.586], [6.271, 5.598, 21.868], [4.809, 3.794, 16.537], [1.021, 5.596, 21.87], [10.371, 3.798, 20.249], [10.353, 0.384, 20.25], [3.419, 0.354, 23.875], [8.993, 2.095, 22.06], [2.642, 9.297, 17.885], [0.982, 7.347, 23.831], [0.978, 0.352, 23.826], [0.015, 2.103, 18.196], [6.532, 5.654, 19.767], [7.579, 7.313, 19.441], [10.109, 0.347, 22.351], [6.531, 3.928, 16.282], [10.09, 0.062, 15.093], [7.059, 3.904, 13.224], [6.8, 5.42, 12.228], [1.07, 6.906, 10.604], [7.644, 4.726, 17.37], [4.911, 7.098, 13.881], [5.907, 2.549, 12.916], [8.919, 7.328, 17.107], [10.404, 9.39, 18.109], [2.963, 2.058, 15.225], [3.82, 7.784, 16.291], [5.231, 9.078, 18.357], [0.535, 6.011, 13.576], [3.623, 3.436, 11.38]]}, "structure_after_r2SCAN": {"cell_angstrom": [10.5, 10.5, 29.0], "elements": "Si O O Si O O Si O O O O O O O O O O O Si Si O Si O O O O Si Si O O Si O O Si Si O Si O Si Si O O O O Si Si O O O O O O O Si Si O O O Si Si Si O O Si O O O Si O O O Si O Hf Hf O Hf O O O Hf O O Hf O O O O O O Hf Hf Hf O O O O Hf O Hf Hf O O Hf Hf O O Hf O Hf Hf O Hf O Hf O Hf O O O O O Hf O O Hf O O O Hf O O O O O O O O O O O Hf O Hf Ge Rb Ge O O O Rb O Rb O Rb O O Rb Rb", "tags": "110110010111001001101111011001000100010100000111100100100011011010001010111222122112212221121211222211121221122221121111221122121121211221221112111111111111111", "positions_angstrom": [[3.733, 9.904, 11.331], [3.495, 6.642, 9.68], [6.627, 9.704, 5.26], [9.0, 1.848, 11.937], [9.232, 6.148, 11.418], [6.718, 4.893, 7.454], [4.509, 2.993, 8.167], [5.862, 2.963, 9.072], [7.6, 8.615, 7.552], [2.591, 0.446, 11.931], [6.934, 2.106, 15.493], [7.244, 7.326, 10.112], [5.556, 5.339, 5.117], [1.045, 4.351, 5.778], [4.009, 9.883, 9.747], [8.348, 3.036, 8.117], [1.243, 9.675, 5.391], [7.585, 4.715, 9.954], [2.677, 6.911, 11.089], [0.204, 8.68, 6.168], [2.693, 1.595, 17.899], [6.279, 0.81, 12.764], [7.799, 9.723, 16.563], [0.874, 9.969, 10.31], [4.457, 6.346, 7.236], [7.778, 0.771, 12.089], [3.028, 8.751, 15.975], [7.862, 9.688, 6.337], [9.864, 2.401, 6.08], [1.308, 2.172, 10.502], [4.021, 10.445, 8.277], [7.293, 3.114, 5.669], [2.915, 6.08, 5.144], [0.088, 2.718, 9.478], [3.371, 5.82, 8.299], [4.822, 3.277, 6.588], [7.117, 3.914, 8.698], [9.236, 2.402, 10.474], [1.555, 5.878, 6.033], [7.693, 5.961, 10.946], [3.652, 4.265, 8.717], [3.831, 10.454, 5.156], [1.917, 5.953, 7.614], [3.85, 1.557, 8.366], [6.113, 4.17, 6.115], [1.132, 0.759, 11.254], [9.434, 6.795, 8.919], [0.05, 4.448, 9.887], [5.121, 0.025, 11.909], [1.891, 1.73, 6.009], [5.171, 9.845, 7.295], [10.412, 1.033, 12.372], [8.015, 0.734, 6.826], [0.844, 2.901, 6.514], [10.299, 6.01, 10.13], [9.223, 9.119, 5.659], [2.683, 10.059, 7.441], [0.941, 3.118, 8.127], [10.367, 10.005, 8.992], [8.287, 8.004, 8.966], [2.395, 0.167, 5.954], [3.25, 8.397, 11.645], [6.283, -0.021, 14.129], [8.362, 2.306, 6.646], [10.267, 1.066, 8.667], [4.749, 7.971, 5.238], [0.517, 7.113, 5.776], [4.431, 6.442, 5.622], [8.986, 9.334, 9.584], [0.293, 8.938, 7.775], [2.981, 5.902, 12.262], [5.069, 9.499, 5.696], [1.936, 9.003, 14.864], [6.399, 1.492, 19.486], [9.032, -0.121, 18.179], [3.554, 8.536, 21.764], [4.672, 6.788, 22.053], [6.037, -0.215, 23.525], [4.911, 6.753, 19.956], [3.553, 5.042, 21.764], [4.669, -0.213, 22.05], [2.427, 5.086, 17.718], [8.628, 3.114, 12.946], [7.335, 8.531, 23.154], [3.554, 1.539, 21.762], [2.197, 6.927, 19.391], [8.805, 5.034, 21.765], [6.081, 1.531, 21.567], [8.479, -0.219, 23.575], [4.945, 3.173, 19.728], [6.266, 0.343, 16.14], [2.087, 8.535, 23.157], [0.943, 5.149, 19.324], [3.23, 3.289, 23.577], [7.465, -0.45, 19.451], [2.149, 3.395, 19.609], [8.479, 3.28, 23.574], [4.669, 3.29, 22.05], [8.484, 6.783, 23.581], [7.332, 1.53, 23.151], [3.735, -0.188, 18.321], [4.165, 9.994, 16.077], [7.509, 3.355, 19.763], [2.084, 1.537, 23.152], [3.714, 6.792, 18.087], [0.788, 3.288, 23.526], [8.806, 8.531, 21.764], [0.885, 8.52, 19.387], [5.304, 1.115, 17.802], [9.923, 6.783, 22.056], [9.919, 3.282, 22.051], [0.835, 8.526, 21.573], [7.334, 5.032, 23.154], [2.172, -0.244, 19.634], [6.315, 8.366, 19.553], [3.236, 6.79, 23.583], [1.169, 1.577, 19.448], [10.266, 6.807, 19.923], [7.784, 1.555, 17.96], [4.944, -0.136, 19.972], [6.083, 8.529, 21.569], [6.042, 6.783, 23.527], [3.615, 3.478, 18.151], [10.153, 4.759, 17.815], [6.038, 3.286, 23.525], [2.084, 5.038, 23.156], [6.593, 4.624, 14.654], [0.831, 1.531, 21.569], [4.944, 5.178, 17.996], [8.975, 3.216, 18.322], [6.082, 5.033, 21.568], [4.512, 3.28, 16.225], [0.832, 5.031, 21.571], [10.178, 3.234, 19.939], [10.152, -0.166, 19.923], [3.23, -0.211, 23.575], [8.804, 1.53, 21.761], [2.461, 8.775, 17.56], [0.793, 6.782, 23.532], [0.788, -0.213, 23.526], [-0.195, 1.561, 17.887], [6.342, 5.046, 19.436], [7.367, 6.738, 19.142], [9.92, -0.218, 22.051], [6.229, 3.591, 16.102], [9.763, -0.98, 14.451], [7.024, 3.83, 13.166], [6.818, 5.377, 12.216], [1.096, 6.877, 10.608], [7.276, 4.271, 17.356], [5.17, 7.299, 13.647], [5.918, 2.46, 12.765], [8.6, 6.764, 16.789], [10.192, 8.798, 17.793], [2.471, 1.434, 15.018], [3.692, 7.249, 16.004], [5.023, 8.53, 18.078], [1.597, 5.992, 14.706], [3.611, 3.456, 11.424]]}, "run_times": ["melt and quench of 2 cells with the learned potential PET-MAD, 64 runs (159 atoms): 2,054 to 6,371 s each on 4 vCPUs (AMD EPYC, Intel Xeon).", "r²SCAN relaxation, 125 runs (159 atoms): 105 to 773 s each on 16 vCPUs (AMD EPYC, Intel Xeon).", "HSE06 single point, 4 runs (159 atoms): 440 to 1,208 s each on 16 vCPUs (AMD EPYC, Intel Xeon)."]}